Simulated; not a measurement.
{"formula": "Na2PtRh2O6", "space_group": "C2/m", "property": "effective masses", "method": {"name": "r²SCAN without spin–orbit coupling or phonons, as the bare bands' conductivity masses, averaged over each edge's carriers at 300 K", "program": "The DFT code and BoltzTraP2 26.3.1"}, "notes": ["A carrier's mass is the harmonic mean over directions.", "The distance to the next band is the least at one k-point, among the states within 0.1 eV of the edge.", "Spin–orbit coupling on its heavy atoms can change the masses markedly.", "Coordinates of k are in the reciprocal axes of the conventional cell.", "The remaining notes are on the crystal's structure and ground state.", "In our tests on compounds of Rh, Ir, Pd, Pt or Au with oxygen or a halogen, the gap in r²SCAN was typically 30 to 50% narrower than HSE06's, which may itself be too wide."], "caution": "Some of these results are doubtful; see the notes after them.", "structure": {"cell": {"a": 5.359, "b": 9.275, "c": 5.56, "beta": 109.2}, "sites": [["Na", "4g", 0, 0.1689, 0], ["Pt", "2c", 0, 0, 0.5], ["Rh", "4h", 0, 0.3342, 0.5], ["O", "4i", 0.2618, 0, 0.3055], ["O", "8j", 0.2291, 0.167, 0.6918]], "relaxed_in": "r²SCAN", "starting_structure": "a calculated one from the Alexandria database"}, "values": {"electron_mass_mₑ": 1.4, "electron_masses_by_direction_mₑ": {"along b": 1.2, "at 19° from the normal to the bc plane": 1.2, "at 19° from c": 1.8}, "electron_density_of_states_mass_mₑ": 2.2, "effective_density_of_conduction_states_at_300_K_per_cm3": 7.9e+19, "conduction_bottom_at": "near k = (0.25, 1, 0.27)", "distance_to_the_next_conduction_band_eV": 0.24, "hole_mass_mₑ": 6.3, "hole_masses_by_direction_mₑ": {"along a": 4.4, "along b": 5.5, "normal to the ab plane": 16}, "hole_density_of_states_mass_mₑ": 17, "effective_density_of_valence_states_at_300_K_per_cm3": 1.7e+21, "valence_top_at": "near k = (0.16, 0.44, 0.35)", "distance_to_the_next_valence_band_eV": 0.14}, "ground_state": {"method": "r²SCAN", "program": "dft", "energy_above_hull_meV_per_atom": 19, "magnetic_order": "none"}, "notes_on_the_results": {"notes": ["The valence band comes within 0.02 eV of its top at a point near k = (0.29, 0.04, −0.53) too.", "The gap of these bands, 1.58 eV, is well under HSE06's with spin–orbit coupling, 3.06, but HSE06 can overstate the gaps of such compounds, so either may be the nearer."], "on_the_method": {"known_error": "We have no test on bands as narrow as its holes', whose masses depend strongly on the functional, and whose real carriers often hop as small polarons."}}, "run_times": {"this_property": ["r²SCAN single point with band energies, 2 runs (11 atoms, 84 k-points): 8 s (bands at 2 k-points) and 34 s (bands at 129 k-points) on 4 vCPUs (Intel Xeon).", "r²SCAN single point with band energies, 4 runs (11 atoms, 84 k-points): from 4 s (bands at 263 k-points) to 10 s (bands at 320 k-points) on 16 vCPUs, summing to 27 s.", "BoltzTraP2, band interpolation and Boltzmann transport (11 atoms, 5 bands, 648 irreducible k-points): 11 s on 4 vCPUs (AMD EPYC).", "Together these used 11 vCPU-minutes."]}}